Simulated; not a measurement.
{"formula": "YScCS", "space_group": "P6_3mc", "property": "orbital make-up of the electronic states", "method": {"name": "r²SCAN, with Löwdin's projections of the states", "program": "our DFT code", "known_error": "In our tests on 61 crystals, our DFT code and VASP agreed within 0.05 eV on a centre and 1 point on a share nine times in ten, but another choice of orbitals often changes a share by 10 to 60% of itself, and typically moves a centre by 0.1 eV, or by 0.3 for an early metal's d and 0.7 for a metal's p."}, "notes": ["Our DFT code projects the states on free atoms' orbitals, made orthogonal by Löwdin's method, and our own script averages over energy, so counts and shares are approximate.", "A shell's centre is the mean energy of the middle 80% of its filled states, over all its element's atoms, and its marks are the means around their 10% and 90% points. Its count includes its share of the bonds, so a formally empty shell has one too.", "Energies are from the valence-band top, and states are counted down to −17 eV. A shell may have gaps between its marks, so its centre is a mean and needn't be a level. Weight in a distant band can pull a mark far out, and the centre too.", "The shares of the highest filled and the lowest empty state are means over any states that are degenerate with them. Those within 0.3 eV can differ, since a flatter band nearby can outweigh that state.", "The rest of the states lies in shells that aren't named, such as most elements' outer s, or in no orbital, as between the atoms. Most metals' empty p shells aren't projected on, so their neighbours' counts and shares take in part of that weight.", "The d shells of Y and Sc are wide enough to take in part of the neighbours' states, so their weight in the filled states can be too high."], "caution": "The crystal's structure or ground state is in some doubt; see the notes after the results.", "values": {"filled_shells": {"Y 4d": {"electrons_per_atom": 1.9, "centre_eV": null, "lower_mark_eV": null, "upper_mark_eV": -0.9}, "Sc 3d": {"electrons_per_atom": 1.6, "centre_eV": null, "lower_mark_eV": null, "upper_mark_eV": -0.8}, "C 2p": {"electrons_per_atom": 3.5, "centre_eV": -1.26, "lower_mark_eV": -2.3, "upper_mark_eV": -0.7}, "S 3p": {"electrons_per_atom": 4.8, "centre_eV": -3.54, "lower_mark_eV": -4.7, "upper_mark_eV": -1.9}}, "shares_within_0.3_eV_of_the_valence_band_top_percent": {"C 2p": 48, "S 3p": 29, "Sc 3d": 11, "Y 4d": 10, "the rest": 2}, "shares_within_0.3_eV_of_the_conduction_band_bottom_percent": {"Sc 3d": 49, "Y 4d": 40, "C 2p": 4, "S 3p": 2, "the rest": 4}, "shares_of_the_highest_filled_state_percent": {"C 2p": 49, "S 3p": 35, "Sc 3d": 7, "Y 4d": 7, "the rest": 2}, "shares_of_the_lowest_empty_state_percent": {"Sc 3d": 52, "Y 4d": 42, "C 2p": 1, "the rest": 4}}, "structure": {"cell": {"a": 3.584, "c": 12.419}, "sites": [["Y", "2b", "1/3", "2/3", 0], ["Sc", "2b", "1/3", "2/3", 0.2936], ["C", "2a", 0, 0, 0.3915], ["S", "2b", "1/3", "2/3", 0.6555]], "relaxed_in": "r²SCAN", "starting_structure": "a calculated one from the Open Quantum Materials Database"}, "ground_state": {"method": "r²SCAN", "program": "our DFT code", "energy_above_hull_meV_per_atom": 52, "magnetic_order": "none"}, "notes_on_the_results": {"notes": ["Part of Y 4d lies far down, among the s bands, which pull its lower mark down to −10.0 eV, and can pull its centre too, which comes out at −3.00 eV, so neither is given as a value.", "Part of Sc 3d lies far down, among the s bands, which pull its lower mark down to −7.9 eV, and can pull its centre too, which comes out at −2.35 eV, so neither is given as a value.", "The remaining notes are on the crystal's structure and ground state.", "In r²SCAN, a gap as narrow as this crystal's is often half the real one, or less."]}, "run_times": {"this_property": ["Our DFT code, r²SCAN single point with density of states (8 atoms, 300 k-points, 1,620-point k-mesh for the density of states): 15 s on 16 vCPUs (Intel Xeon)."]}}